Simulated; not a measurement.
{"formula": "LaNiGa", "space_group": "P2_1/c", "property": "optical response and colour of a metal", "method": {"name": "r²SCAN", "program": "dft", "known_error": "In our tests on 21 metals, its reflectance near 633 nm missed the measured one by 4 percentage points in the median, but by 19 to 28 in copper, TiN and AuAl₂, and in an earlier test by 38 in VN."}, "notes": ["The spectrum is that of independent particles, without local fields or spin–orbit coupling. The free electrons' damping isn't calculated, but taken as 0.1 eV. The transitions between bands are smeared by 0.1 eV, and their lifetimes, which would smooth peaks and dips, are left out.", "A reflectance is a flat surface's at normal incidence, and the colour is that of its mirror reflection in daylight. They and ε are means over polarisations. The film is free-standing and has that mean ε, and the sunlight is AM1.5G. The sphere is far smaller than the wavelength, and a value for a range is a mean over photon energy.", "r²SCAN misplaces the f levels of La, so the transitions from or to them are unreliable.", "The lowest plasmon is taken as the first energy at which ε₁ rises through zero with an ε₂ under 2, or under 5 if that zero is sharp. The strongest peak of energy loss can lie far higher. Over 8 eV ε₁ often grazes zero, so the plasmon can be many eV wide, and another zero could have counted. Its energy hasn't been tested against measurement."], "caution": "The crystal's structure or ground state is in some doubt; see the notes after the results.", "structure": {"cell": {"a": 5.987, "b": 6.379, "c": 7.963, "beta": 124.98}, "sites": [["La", "4e", 0.2043, 0.1395, 0.4104], ["Ni", "4e", 0.3672, 0.6087, 0.3338], ["Ga", "4e", 0.2749, 0.6334, 0.5879]], "relaxed_in": "r²SCAN", "starting_structure": "a calculated one from the Materials Project"}, "values": {"unscreened_plasma_energy_of_free_electrons_eV": 2.25, "least_unscreened_plasma_energy_over_polarisations_eV": 1.89, "polarisation_of_plasmon_and_onset": "in the direction in which the crystal conducts best", "lowest_plasmon_eV": 12.64, "interband_onset_eV": null, "reflectance_percent": {"450 nm": 51, "550 nm": 51, "633 nm": 52, "650 nm": 52}, "permittivity_at_633_nm": {"ε1": 3.4, "ε2": 21}, "interband_ε2": {"0.5 eV": 59, "0.75 eV": 41, "1 eV": 34, "1.25 eV": 27, "1.5 eV": 22, "2 eV": 21, "3 eV": 15, "5 eV": 7.3}, "colour_CIELAB": {"L*": 77, "a*": 0, "b*": 0, "C*": 0}, "sunlight_absorbed_by_an_opaque_piece_percent": 45, "daylight_through_a_10_nm_film_percent": 23, "width_of_hyperbolic_range_eV": 0.0, "absorption_of_a_small_sphere_in_water_um2_per_um3": {"400 to 700 nm": 15, "700 to 1350 nm": 5.6}, "mean_interband_ε2_from_800_to_2500_nm": 34}, "ground_state": {"method": "r²SCAN", "program": "dft", "energy_above_hull_meV_per_atom": 0, "magnetic_order": "none"}, "notes_on_the_results": {"notes": ["The free electrons' plasma energy is 2.25 eV (2.7 at 26° from c, 2.1 at 61° from a and 1.9 along b). The plasmon is given for light polarised in the direction in which the crystal conducts best. That polarisation's ε₁ first rises through zero at 1.35 eV, but with an ε₂ of 22 that is too damped to count as a plasmon. The lowest zero that is sharp, or has little loss, is the plasmon at 12.64 eV.", "For light polarised in the direction in which the crystal conducts best, the ε₂ of the transitions between bands is already over 1 at 0.3 eV, the lowest energy that is looked at, so no onset is given. A clear window, in which it stays under 1 just above the plasmon, is looked for only where the plasmon lies under 5 eV.", "At 633 nm, by axis, ε is −0.67 + 17i at 8° from c, 3.3 + 16i along b and 7.6 + 32i nearly perpendicular to the bc plane. Depending on the polarisation, the reflectance runs from 46 to 58%, a contrast of 12 points.", "The absorption of a small sphere of it in water has no strong, clear peak between 0.5 and 5 eV, but rises to 73 μm² per μm³ by 5 eV. The sphere's plasmon needs ε₁ near −3.5 and a small ε₂.", "From 0.3 eV, the lowest energy that is looked at, to 1.75 eV, ε₁ is negative for one polarisation and positive for another, and that is the widest of several such stretches. But to count as hyperbolic it has to be larger in size than ε₂ in both, and no such range is 0.05 eV wide. Within that stretch it comes nearest at 0.65 eV, where ε is −12 + 42i at 25° from c and 11 + 38i along b.", "The remaining notes are on the crystal's structure and ground state.", "Learned potentials relaxed some other structures of this formula and put them higher, and DFT didn't calculate them, so one may still be lower."]}, "run_times": {"this_property": ["r²SCAN single point with independent-particle optics (12 atoms, 240 k-points, 140 empty bands): 33 min on 16 vCPUs (AMD EPYC)."]}}